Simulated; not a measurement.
{"formula": "Ca2Ni3O8", "space_group": "C2/m", "property": "surface energy and band edges", "of": {"face": "(3 1 0)", "termination": "O, with O at 0.58 Å and Ni at 0.67 Å beneath it as cut"}, "method": {"name": "r²SCAN+U (U = 2.4 eV on Ni) on a slab, with HSE06 for the band edges that are marked so", "program": "dft", "known_error": "In our tests on ten faces, ionisation energies were on average 0.4 eV off in HSE06 and 0.8 in r²SCAN, and up to 1.1 and 1.7 too low (MgO), and seven faces' affinities 0.3 and 0.4 eV off on average, and up to 0.9 and 1.2; the surface energy is untested. No slab in those tests had a U."}, "notes": ["The slab has no spin, so any moment that Ni would take up at the face is left out.", "The band edges are the crystal's own, and leave out the face's states in the gap.", "The cut parts a slightly buckled plane of atoms, and a face that ends in the whole plane can have very different values.", "The cut breaks 12.3 Ni–O (1.84 to 1.86 Å) and 8.2 Ca–O (2.38 to 2.41 Å) bonds per nm², for the two new faces together.", "With a U, the d or f electrons at a face may have several states, and no other was sought.", "The slab is bare and stoichiometric. A learned potential (PET-OMat) chose its cut and starting positions, from which r²SCAN+U relaxed it, with its middle held. A reconstruction may have been missed.", "The remaining notes are on the crystal's structure and ground state.", "In a compound of low-spin Fe, Co or Ni without moments, the gap in r²SCAN+U can be too wide as well as too narrow."], "caution": "Some of these results are doubtful; see the notes after them.", "values": {"surface_energy_J_per_m2": 1.44, "ionisation_energy_eV": 5.6, "electron_affinity_eV": 4.45, "ionisation_energy_hse06_eV": 6.66, "electron_affinity_hse06_eV": 4.19, "gap_at_face_eV": 0.3, "filled_surface_states_above_valence_top_eV": 0.85, "tensile_surface_stress_averaged_over_directions_N_per_m": -0.1, "outer_atoms_move_out_from_slab_middle_A": {"O": -0.8}}, "structure": {"cell": {"a": 10.895, "b": 5.728, "c": 4.875, "beta": 109.3}, "sites": [["Ca", "4i", 0.2767, 0, 0.8336], ["Ni", "2a", 0, 0, 0], ["Ni", "4h", 0, 0.2528, 0.5], ["O", "4i", 0.0944, 0, 0.3994], ["O", "4i", 0.3989, 0, 0.5386], ["O", "8j", 0.0987, 0.2231, 0.8891]], "relaxed_in": "r²SCAN+U (U = 2.4 eV on Ni)", "starting_structure": "a calculated one from the Materials Project", "slab": {"atoms": 78, "thickness_A": 17.6, "surface_cell": {"a": 4.88, "b": 10.17, "gamma": 100.2}}}, "ground_state": {"method": "r²SCAN+U", "program": "dft", "energy_above_hull_meV_per_atom": 29, "magnetic_order": "none"}, "notes_on_the_results": {"notes": ["Relaxing forms new O–O bonds of 1.44 Å.", "It moves O atoms by up to 1.4 Å, so the values are of a face that has rearranged, and may no longer end as it was cut.", "The band edges in HSE06 rest on its gap for the crystal, of 2.47 eV. If this gap lies between the filled and the empty d levels of Ni, HSE06 may overstate it, since in pyrite it sets such levels over 1 eV farther apart than GW does (Zhang and Jiang, 2021, Front. Chem. 9, 747972).", "The remaining notes are on the crystal's structure and ground state.", "Learned potentials relaxed some other structures of this formula and put them higher, and DFT didn't calculate them, so one may still be lower."]}, "run_times": {"this_property": ["The learned potential PET-OMat, first guess at the structure, which DFT may not use (13 atoms): 10 s on 4 vCPUs (Intel Xeon).", "The learned potential PET-OMat, screening and relaxations of candidate slabs, 3 runs (at most 128 atoms): from 49 s (1 face) to 5.7 min (16 faces) on 16 vCPUs, summing to 11 min.", "r²SCAN+U single point, 10 runs: from 11 s (39 atoms, 12 k-points, cell with vacuum) to 4.0 min (52 atoms, 108 k-points, cell with vacuum) on 16 vCPUs (AMD EPYC), summing to 9.3 min.", "r²SCAN+U single point, 6 runs: from 16 s (13 atoms, 100 k-points) to 33 s (13 atoms, 216 k-points) on 4 vCPUs (AMD EPYC), summing to 2.4 min.", "r²SCAN+U relaxation in a fixed cell, 6 runs (cell with vacuum): from 10 s (26 atoms, 12 k-points, 4 steps) to 61 s (78 atoms, 15 k-points, 5 steps) on 16 vCPUs (AMD EPYC), summing to 3.5 min.", "r²SCAN+U single point with band energies, 3 runs (cell with vacuum): from 27 s (39 atoms, 20 k-points, bands at 28 k-points) to 1.8 min (78 atoms, 18 k-points, bands at 22 k-points) on 16 vCPUs (AMD EPYC), summing to 3.4 min.", "r²SCAN+U single point with band energies, 2 runs (13 atoms, bands at 1 k-point): 11 s (48 k-points) and 16 s (135 k-points) on 4 vCPUs (AMD EPYC).", "HSE06 single point with band energies (13 atoms, 135 k-points, bands at 6 k-points): 40 s on 16 vCPUs (AMD EPYC).", "HSE06 single point, 3 runs (cell with vacuum): from 2.5 min (26 atoms, 9 k-points) to 53 min (52 atoms, 8 k-points) on 16 vCPUs (AMD EPYC), summing to 70 min.", "Together these used 26 vCPU-hours.", "These runs were for 4 cuts of its faces together."]}}